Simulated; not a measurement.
{"formula": "ScWB3", "space_group": "Cmcm", "property": "plasma frequency and Fermi velocity", "method": {"name": "r²SCAN", "program": "The DFT code and BoltzTraP2 26.3.1", "known_error": "In our tests on 28 metals, its plasma frequencies missed the measured ones by 13% in the median and were mostly too high, most of all in the magnets Fe and FeSn, at 1.7 and 2.6 times the measured."}, "notes": ["BoltzTraP2 interpolated the bands from 6634 irreducible k-points. The sums over the Fermi surface are at 300 K, without spin–orbit coupling. The plasma frequency is Drude's, unscreened. All electrons are taken to have one mean free path λ, which isn't calculated. Correlations that make electrons heavier are left out."], "values": {"plasma_frequency_eV": 3.49, "rms_fermi_velocity_1e5_m_per_s": 5.31, "resistivity_times_mean_free_path_1e-16_ohm_m2": 22.6, "lowest_plasma_frequency_eV": 3.02, "highest_plasma_frequency_eV": 3.79, "resistivity_times_mean_free_path_along_best_axis_1e-16_ohm_m2": 19.5, "resistivity_times_mean_free_path_along_worst_axis_1e-16_ohm_m2": 30.7}, "structure": {"cell": {"a": 3.326, "b": 19.226, "c": 3.105}, "sites": [["Sc", "4c", 0, 0.0712, 0.25], ["W", "4c", 0, 0.794, 0.25], ["B", "4c", 0, 0.3821, 0.25], ["B", "4c", 0, 0.4766, 0.25], ["B", "4c", 0, 0.668, 0.25]], "relaxed_in": "r²SCAN", "starting_structure": "a calculated one from the Open Quantum Materials Database"}, "ground_state": {"method": "r²SCAN", "program": "dft", "energy_above_hull_meV_per_atom": 39, "magnetic_order": "none"}, "notes_on_the_results": {"notes": ["The plasma frequency is 3.79 eV along c, 3.60 along a and 3.02 along b, with a root mean square of 3.49. On their own k-mesh, these sums have 0.16 states per eV and atom at the Fermi level.", "The resistivity times λ is 19.5 × 10⁻¹⁶ Ω m² along c, 20.6 along a and 30.7 along b, with a harmonic mean of 22.6."]}, "run_times": {"this_property": ["r²SCAN single point with band energies (10 atoms, 440 k-points, bands at 144 k-points): 13 s on 4 vCPUs (AMD EPYC).", "r²SCAN single point with band energies, 11 runs (10 atoms, 440 k-points): from 6 s (bands at 320 k-points) to 26 s (bands at 2,212 k-points) on 16 vCPUs (AMD EPYC), summing to 2.7 min.", "BoltzTraP2, band interpolation and Boltzmann transport, 4 runs (10 atoms, 4 bands): from 3 s (144 irreducible k-points) to 34 s (2,498 irreducible k-points) on 4 vCPUs (AMD EPYC), summing to 49 s.", "BoltzTraP2, band interpolation and Boltzmann transport (10 atoms, 4 bands, 6,634 irreducible k-points): 3.5 min on 32 vCPUs (AMD EPYC).", "Together these used 2.7 vCPU-hours."]}}